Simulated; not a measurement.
{"formula": "NbPd2Au", "space_group": "Pmmn", "property": "electric field gradients and quadrupole couplings", "method": {"name": "r²SCAN", "program": "our DFT code", "known_error": "These runs use's own PAW data, which differ from the ground state's."}, "notes": ["The gradients are for atoms at rest. Vzz is the tensor's principal value of largest size. A coupling is the size of eQVzz/h, for the isotope's tabulated quadrupole moment Q (Stone, IAEA, INDC(NDS)-0833, 2021).", "Spin–orbit coupling is left out, which can move the gradients at and beside Au. In our tests it moved some heavy elements' by next to nothing, and Bi's in Bi₂Se₃ by over half."], "caution": "Some of these results are doubtful; see the notes after them.", "structure": {"origin_choice": 2, "cell": {"a": 4.699, "b": 5.574, "c": 4.862}, "sites": [["Nb", "2a", 0.25, 0.25, 0.1635], ["Pd", "4e", 0.25, 0.5009, 0.6652], ["Au", "2b", 0.25, 0.75, 0.1614]], "relaxed_in": "r²SCAN", "starting_structure": "a calculated one from the Alexandria database"}, "values": {"sites": {"Nb": {"Vzz_1e21_V_per_m2": 2.42, "asymmetry": 0.77, "isotope": "93Nb", "quadrupole_coupling_size_MHz": 18.7, "highest_NQR_line_MHz": 2.97}, "Pd": {"Vzz_1e21_V_per_m2": 1.28, "asymmetry": 0.68, "isotope": "105Pd", "quadrupole_coupling_size_MHz": 20.4, "highest_NQR_line_MHz": 5.69}, "Au": {"Vzz_1e21_V_per_m2": 12.6, "asymmetry": 0.61, "Vzz_axis": "along b (towards a neighbouring Nb)", "isotope": "197Au", "quadrupole_coupling_size_MHz": 167, "highest_NQR_line_MHz": 88.7}}}, "ground_state": {"method": "r²SCAN", "program": "our DFT code", "energy_above_hull_meV_per_atom": 15, "magnetic_order": "none"}, "notes_on_the_results": {"notes": ["By Löwdin's projections in our DFT code, Au's d orbitals hold 9.55 electrons, and dxy + dx²−y² − (dxz + dyz)/2 − dz² is +0.04, with z along the axis of Vzz. These counts move charge from anions to cations, so they compare only between sites with like neighbours, and to about 0.03 electron. A positive imbalance makes Vzz more positive, but uneven p orbitals, which aren't counted, often outweigh it.", "The gradient at Pd is what is left of large parts that cancel. In our repeats of gradients over 0.3 × 10²¹ V/m² that passed our other checks, our DFT code's and VASP's sizes differed by over a quarter at 3 of 36 sites of Pd.", "The gradient at Au is less sure than the known error says. Those of linear gold(I) were 11 to 38% too small, and those of square-planar gold(III) up to 1.9 mm/s off, most of all where the measured one is near zero.", "At Nb and Pd, a coarser mesh of k-points may change the gradient by up to a quarter, or by 0.04 × 10²¹ V/m² where it is small."]}, "run_times": {"this_property": ["Our DFT code, r²SCAN single point with electric field gradients (8 atoms, 3,120 k-points): 76 s on 4 vCPUs (Intel Xeon).", "Our DFT code, r²SCAN single point with electric field gradients on a coarser k-mesh as a check (8 atoms, 1,440 k-points): 90 s on 4 vCPUs (Intel Xeon).", "Our DFT code, r²SCAN single point (8 atoms, 672 k-points): 37 s on 4 vCPUs (AMD EPYC).", "Together these used 14 vCPU-minutes."]}}